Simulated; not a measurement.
{"subject": "Si with Zn on 1.56% of the Si sites (7.7×10²⁰ cm⁻³)", "series": ["Dopants on 1.56% of the Si sites of Si (7.7×10²⁰ cm⁻³)", "Zn in Si"], "host": {"name": "Si", "space_group": "Fd-3m", "conventional_vectors_ang": {"a": [5.444, 0.0, 0.0], "b": [0.0, 5.444, 0.0], "c": [0.0, 0.0, 5.444]}, "about": "Its lattice was relaxed beforehand in our DFT code, with r²SCAN.", "conduction_edge_at": "0.83 of the way from Γ to X", "valence_edge_at": "Γ"}, "cell": {"about": "One neutral dopant in a periodic cell with the undoped lattice, so the dopants form an ordered array, all of them substitutional, with no pairs, clusters or compensating defects. It doesn't show whether so much can be dissolved, or how much of it would be active in a real sample. In particular, one neutral dopant can't form a negative DX centre by taking another's electron.", "formula": "Si63Zn", "nearest_dopants_apart_ang": 10.9, "vectors_ang": [[10.889, 0.0, 0.0], [0.0, 10.889, 0.0], [0.0, 0.0, 10.889]]}, "structure": {"method": "r²SCAN in VASP 6.6.1 (our patched build), on a k-mesh of 3×3×3, through Γ, with our own optimiser. PBEsol first relaxed 6 starts with no symmetry in a cell of 64 atoms: the dopant on its site, with its neighbours moved out or in, with a bond broken in either of two ways, and shaken. r²SCAN then relaxed the lowest few there, each with the symmetry that it nearly had, and the best once more with no symmetry and a bond stretched. A form with less symmetry is taken only if it's lower by about 0.03 eV. In r²SCAN, a dopant whose valence differs from the replaced atom's began with a moment, and unless one is given lost it, or was lower without it. A hybrid's own relaxation, which wasn't run, might trap a carrier that this leaves free.", "site": "Si site, beside 4 Si", "point_group": "-43m", "keeps_the_site's_symmetry": true, "dopant's_move_ang": 0.0, "bonds_ang": ["Si 2.375", "Si 2.375", "Si 2.375", "Si 2.375"], "the_replaced_atom's_bonds_ang": ["Si 2.357", "Si 2.357", "Si 2.357", "Si 2.357"], "atoms_near_the_dopant_ang": ["Zn 0.000 0.000 0.000", "Si -1.371 -1.371 -1.371", "Si -1.371 1.371 1.371", "Si 1.371 -1.371 1.371", "Si 1.371 1.371 -1.371", "Si -0.009 2.721 2.721", "Si 0.009 2.721 -2.721", "Si 0.009 -2.721 2.721", "Si -0.009 -2.721 -2.721", "Si 2.721 -0.009 2.721", "Si 2.721 0.009 -2.721", "Si 2.721 2.721 -0.009", "Si 2.721 -2.721 0.009", "Si -2.721 0.009 2.721", "Si -2.721 -0.009 -2.721", "Si -2.721 2.721 0.009", "Si -2.721 -2.721 -0.009"]}, "lattice_strain": {"method": "r²SCAN in VASP 6.6.1 (our patched build): the doped cell's stress, less the undoped cell's and corrected for the plane waves' cutoff and the forces left on its atoms, over the host's stiffness. This is the strain that would free the cell, to first order, averaged over the dopant's orientations. It includes the free carriers' own effect. The bands below are at the undoped lattice, and the gap's further change is the undoped host's under this strain, in r²SCAN.", "known_error": "Against measured lattices, for 17 dopants in Si, Ge, diamond, GaAs, GaSb and two oxides, the median error in the strain over the dopants' density was 0.25 Å³, or 9%, with every sign right, which passed our check. In those oxides, Nb's in SrTiO₃ was 1% too large, and Sn's in In₂O₃ 37% too small. It has no layered host.", "mean_linear_strain_percent": 0.036, "linear_strain_over_the_dopants'_density_ang3": 0.46, "gap's_further_change_eV": 0.002}, "bands": {"method": "Each method is a self-consistent run in VASP 6.6.1 (our patched build) on the structure above, with a Gaussian smearing of 0.08 eV and no spin–orbit coupling. Our own script unfolds its orbitals by projecting them on the host's Bloch states. A doped cell's band edge is where most of the weight of the host's edge state has gone, so the dopant's own states may lie in the gap beyond it. Where the dopant splits degenerate states, an edge or valley is the mean of those that fold onto one k-point of the cell. Changes are from the same cell with no dopant, and an edge's own shift is against the mean potential at the cores of the host's atoms beyond the dopant's neighbours. A share on an atom is that of the weight within all the atoms' spheres. Carriers count as free where over half of their orbital (or 35%, if that gives a whole number of them) lies on the host's few states nearest the edge, or nearly all on its nearest dozen, and the edge itself holds some. Two filled orbitals that share one such state evenly count as one. The plane waves reach 430 eV, with the PAW files Si_GW and Zn_GW. The undoped host's Fermi surface for that many carriers comes from fine k-meshes of its primitive cell, in the same method, at 0 K, and gives the rigid bands' values. The unfolded band's shift and slope at 4 pairs of k-points then give the values with the dopant, and those with the same carriers in a uniform background in its place. Those points lie away from the array's Bragg planes, on HSE06's surface for the nearest of 0.5, 1, 2 or 3 carriers in the cell. An ordered array also slows an orbital just by mixing in the host's states that it folds nearby, as a random alloy wouldn't. So the slope is divided by that which the same mixture of up to 14 of the nearest would have in the rigid bands. The Fermi level and the edges keep the array's repulsion between those states, except among nearly level ones, whose mean is taken. The optical mass is ne²/ε₀ωp², with ωp unscreened, so a measured plasma edge lies lower by about √ε∞. It has no enhancement by phonons. None of these functionals has the carriers' dynamical screening, which narrows a real doped crystal's gap, and only the hybrid has part of their exchange. The array folds host states near the valence edge onto each other, and the dopant's self-consistent potential mixes them. The scattering potential is the root-mean-square matrix element between those that first become nearly level, about 0.29 eV from the edge and 0.58 Å⁻¹ apart, times the cell's volume. Where a second band is nearly level at the same wavevector, the mean includes the element with it too, which may be zero by symmetry. In the Born approximation the rate of scattering between them goes as its square. It isn't a mobility, and says nothing of scattering between other states. It's left out where the dopant mixes them strongly with further levels. Levels are from the doped cell's valence edge, and their ranges are over the k-points that were run. The dopant's own are the states with over a quarter of their weight on it, within the energies that were looked at. For these levels, an edge that isn't well defined is taken as the undoped cell's, aligned by the potential at the cores, or, in a cell with no free carriers or partly filled band, as its lowest empty level, if that is higher.", "known_error": "The masses missed our check against measured plasma energies: for 10 pairs of host and dopant, HSE06's median error was 32%, and the meta-GGAs' 19 to 34%. In HSE06, Mo in In₂O₃ got no mass, and counts as a miss. P in Ge was within 1%, Sn in In₂O₃ about 10% too light, C in GaAs 45% too heavy, and Nb in SrTiO₃ 65% too light. Two labs' masses for Al in ZnO themselves differ by a factor of 1.8. The rise of the absorption edge, or of the Fermi level over the valence edge, missed our check: for 10 donors in oxides and GaN, HSE06's was always above the measured one, by a median of 0.24 eV, or 82%, and the meta-GGAs' by 0.23 to 0.29 eV. It had the right order in 39 of the 41 pairs of one lab's samples that differ by over 0.05 eV. The gap's narrowing by carriers missed our check: for Si in β-Ga₂O₃ and Zn in GaAs, HSE06 gave only about 12% of that inferred from measurements, and the meta-GGAs about 5%. Which of a dopant's carriers are bound, and its own levels, weren't checked against measurements, and one dopant in a cell can't be a mixture of charge states. Mo on 6.25% of In₂O₃'s In sites has no free electrons here in HSE06, though measured Mo-doped films have 2 to 5×10²⁰ cm⁻³. In our tests on F in ZnO and Al in Si, a cutoff of 620 eV with finer grids moved the meta-GGAs' change of gap, Fermi level and mass by at most 1%. For Al in 54 atoms of Si, a finer k-mesh moved HSE06's by 3%, 1% and under 1%. The array's shape matters. For 147 dopants in two shapes of cell, scaled to one concentration, r²SCAN's change of gap differed by a median of 0.012 eV (28% of it), and for one in ten by over 0.04 eV, or more than its own size. Between two shapes of cell, for 120 donors and acceptors in r²SCAN, the dopant's effect on the Fermi level differed by a median of 0.006 eV (2% of its depth), and for one in ten by over 0.04 eV (9%). Its effect on the mass differed by under 4% of the mass for nine in ten.", "HSE06, a screened hybrid": {"k_mesh": "2×2×2, shifted off Γ", "spin": "It was started with a moment, and the array's moments are all parallel. An edge's level is the two spins' mean.", "outcome": "The dopant mixes so strongly with the host's valence band that its holes are neither clearly free nor clearly bound, so they are given no number, Fermi level or mass.", "moment_bohr_magnetons": {"in_the_dopant's_sphere": 0.15, "in_its_neighbours'": 0.34}, "undoped_gap_eV": 1.142, "conduction_edge": {"shift_eV": 0.077, "weight_kept_percent": 98, "on_the_dopant_percent": 1.1, "minority_spin_over_majority_eV": 0.015}, "valence_edge": {"note": "It isn't well defined, since the dopant spreads its weight over levels that lie well apart.", "split_in_the_minority_spin_between": [{"shift_eV": -0.422, "weight_percent": 36}, {"shift_eV": 0.546, "weight_percent": 62}]}, "gap_between_the_cell's_filled_and_empty_bands_at_the_k_points_run_eV": -0.453, "impurity_bands_in_the_gap": [{"spin": "minority", "range_at_its_few_k_points_eV": [0.09, 0.55], "on_the_dopant_percent": 15, "on_its_neighbours_percent": 29, "can_hold_electrons": 2}], "energies_looked_at_eV": [-1.0, 3.7], "notes": ["The cell's own gap is negative, as its filled and empty bands overlap.", "Its k-mesh is too coarse to give a wide band's mean level or filling, and may part one such band into several entries."]}, "r²SCAN, a meta-GGA": {"k_mesh": "6×6×6, shifted off Γ", "spin": "It was started with a moment, and lost it.", "outcome": "Each dopant gives 2 free holes to the host's valence band, or 1.5×10²¹ cm⁻³.", "undoped_gap_eV": 0.779, "gap_change_eV": -0.22, "conduction_edge": {"shift_eV": 0.088, "weight_kept_percent": 98, "on_the_dopant_percent": 1.1}, "valence_edge": {"shift_eV": 0.308, "weight_kept_percent": 76, "on_the_dopant_percent": 9.8, "split_between": [{"shift_eV": -0.522, "weight_percent": 23}, {"shift_eV": 0.309, "weight_percent": 76}]}, "free_holes": {"undoped_in_a_uniform_background": {"gap_change_eV": 0.032, "optical_mass_in_electron_masses": 0.391, "unscreened_plasma_energy_eV": 2.34}, "undoped_with_rigid_bands": {"optical_mass_in_electron_masses": 0.389, "unscreened_plasma_energy_eV": 2.34, "states_at_the_fermi_level_per_eV_cm3": 6.3e+21}, "rigid_bands'_change_with_spin_orbit_coupling": {"fermi_level's_depth_eV": 0.015, "optical_mass_percent": 1}}, "scattering_potential_for_holes_eV_ang3": 160.0, "notes": ["We couldn't follow the unfolded band at the sampled k-points, where the dopant mixes strongly with it or another band crosses it, so it's given no Fermi level or mass.", "It may also have a state with a moment, as another method does. Their energies weren't compared."]}, "TASK, a meta-GGA made for band gaps": {"k_mesh": "6×6×6, shifted off Γ", "spin": "It was started with a moment, and lost it.", "outcome": "Each dopant gives 2 free holes to the host's valence band, or 1.5×10²¹ cm⁻³.", "undoped_gap_eV": 1.024, "gap_change_eV": -0.234, "conduction_edge": {"shift_eV": 0.095, "weight_kept_percent": 98, "on_the_dopant_percent": 1.0}, "valence_edge": {"shift_eV": 0.329, "weight_kept_percent": 77, "on_the_dopant_percent": 9.8, "split_between": [{"shift_eV": -0.598, "weight_percent": 21}, {"shift_eV": 0.335, "weight_percent": 77}]}, "free_holes": {"undoped_in_a_uniform_background": {"gap_change_eV": 0.034, "optical_mass_in_electron_masses": 0.359, "unscreened_plasma_energy_eV": 2.44}, "undoped_with_rigid_bands": {"optical_mass_in_electron_masses": 0.358, "unscreened_plasma_energy_eV": 2.44, "states_at_the_fermi_level_per_eV_cm3": 5.7e+21}}, "band_at_the_fermi_surface": {"slope_over_the_undoped_band's": 0.91, "at_each_pair_of_k_points": [0.99, 0.87, 0.89], "with_only_the_seven_nearest_put_down_to_the_array": 0.81, "with_the_array's_own_slowing": 0.7, "weight_kept_percent": 53, "on_the_dopant_percent": 13.0, "mostly_in_its_shell": "p", "on_the_replaced_atom_when_undoped_percent": 1.6}, "scattering_potential_for_holes_eV_ang3": 180.0, "notes": ["At some of the sampled k-points the unfolded band isn't well defined, and the values rest on the others.", "The dopant's effect on the Fermi level's depth is uncertain. Against the uniform background it's -0.08 eV by the sampled k-points, but -0.13 eV by the two cells' own k-meshes, of a depth of 0.37 eV.", "It may also have a state with a moment, as another method does. Their energies weren't compared.", "The mass with the dopant is rough, and may change much with the cell, since the band keeps only 53% of its weight at the sampled k-points."]}, "LAK, a meta-GGA made for gaps and bonding": {"k_mesh": "6×6×6, shifted off Γ", "spin": "It was started with a moment, and the array's moments are all parallel. An edge's level is the two spins' mean.", "outcome": "The dopant mixes so strongly with the host's valence band that its holes are neither clearly free nor clearly bound, so they are given no number, Fermi level or mass.", "moment_bohr_magnetons": {"cell": 0.9, "in_the_dopant's_sphere": 0.08, "in_its_neighbours'": 0.16}, "undoped_gap_eV": 1.137, "conduction_edge": {"shift_eV": 0.086, "weight_kept_percent": 98, "on_the_dopant_percent": 1.0, "minority_spin_over_majority_eV": 0.009}, "valence_edge": {"note": "It isn't well defined, since the dopant spreads its weight over levels that lie well apart.", "split_in_the_minority_spin_between": [{"shift_eV": -0.452, "weight_percent": 30}, {"shift_eV": 0.387, "weight_percent": 68}]}, "impurity_bands_in_the_gap": [{"spin": "majority", "mean_eV": 0.05, "range_eV": [-0.13, 0.28], "filled_percent": 57, "on_the_dopant_percent": 13, "on_its_neighbours_percent": 23, "can_hold_electrons": 1}, {"spin": "minority", "mean_eV": 0.14, "range_eV": [-0.05, 0.39], "filled_percent": 30, "on_the_dopant_percent": 16, "on_its_neighbours_percent": 28, "can_hold_electrons": 2}], "energies_looked_at_eV": [-1.1, 3.5]}}, "run_times": ["PBEsol relaxation of a doped cell in VASP, 6 runs (64 atoms): 184 to 266 s each on 8 vCPUs (AMD EPYC, Intel Xeon).", "r²SCAN relaxation of a doped cell in VASP, 2 runs (64 atoms): 299 to 535 s each on 16 vCPUs (Intel Xeon).", "r²SCAN relaxation of a doped cell in VASP (64 atoms): 1,124 s on 32 vCPUs (Intel Xeon).", "r²SCAN bands of the doped cell in VASP, 2 runs (64 atoms): 501 to 999 s each on 32 vCPUs (AMD EPYC).", "r²SCAN stress of the doped cell in VASP (64 atoms): 1,327 s on 32 vCPUs (AMD EPYC).", "r²SCAN stress of the undoped cell in VASP (64 atoms): 900 s on 16 vCPUs (AMD EPYC).", "r²SCAN bands of the undoped cell in VASP (64 atoms): 571 s on 32 vCPUs (AMD EPYC).", "r²SCAN bands of the undoped cell with carriers in a uniform background in VASP (64 atoms): 518 s on 32 vCPUs (Intel Xeon).", "TASK bands of the doped cell in VASP (64 atoms): 1,404 s on 32 vCPUs (AMD EPYC).", "TASK bands of the undoped cell in VASP (64 atoms): 388 s on 32 vCPUs (AMD EPYC).", "TASK bands of the undoped cell with carriers in a uniform background in VASP (64 atoms): 448 s on 32 vCPUs (Intel Xeon).", "LAK bands of the doped cell in VASP (64 atoms): 836 s on 32 vCPUs (AMD EPYC).", "LAK bands of the undoped cell in VASP (64 atoms): 496 s on 32 vCPUs (AMD EPYC).", "LAK bands of the undoped cell with carriers in a uniform background in VASP (64 atoms): 477 s on 32 vCPUs (Intel Xeon).", "HSE06 bands of the doped cell in VASP (64 atoms): 4,882 s on 32 vCPUs (AMD EPYC).", "HSE06 bands of the undoped cell in VASP (64 atoms): 1,437 s on 32 vCPUs (AMD EPYC).", "HSE06 bands of the undoped cell with carriers in a uniform background in VASP (64 atoms): 1,841 s on 32 vCPUs (AMD EPYC)."]}